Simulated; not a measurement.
{"material": "P4₂/mnm TaO₂(110) on Pnma PtSi(011)", "family": "joints between two conductors", "design": {"substrate": "PtSi", "film": "TaO2", "fit": 1}, "method": "One abrupt interface between two stoichiometric slabs in vacuum, at 0 K, with the film strained to the substrate. Each crystal was relaxed beforehand in r²SCAN+rVV10 in VASP. The learned potential PET-MAD ranked its faces and endings, and with D3 chose the arrangement, and but for a ferromagnet set the film's thinning and inner displacements and each slab's far face, which DFT holds as they are. r²SCAN+rVV10 in our DFT code (PAW, 480 eV, dipole correction) relaxed up to 6 Å on each side of the interface, and the same atoms of each slab alone, for up to three pairs of endings. The values are those of the pair with the highest work of separation less what its two cuts cost in the potential.", "check_against_measurements": {"summary": "The works were compared with published values for 30 pairs. The 6 pairs of solid elements, whose values rest on estimated surface energies, were 0.27 J/m² off (root mean square), but the 24 of a metal on a carbide, nitride or boride, mostly measured as liquid drops and then raised by 28% (the median by which the solid metals' calculated surface energies exceed their liquids' measured surface tensions), were 1.3 J/m² too high on average, and their differences hardly beat predicting none (1.15 against 1.26 J/m²). The work functions of 41 faces, nearly all of elements, were 0.31 eV off, and 0.11 eV too low on average. Works between other compounds, and the distance, are unchecked. About a fifth of the library was added after this comparison: most of its magnets, ordered alloys and semimetals, every crystal of over 24 atoms, and those with Pr, Nd or a noble gas.", "properties": {"work of separation": {"bar": "missed, with an error in a change of 1.18 J/m², against a bar of 0.45 and 1.44 for predicting no change", "least_change_taken_as_resolved": "1.45 J/m²"}, "contact potential": {"bar": "missed, with an error in a change of 0.41 eV, against a bar of 0.30 and 0.82 for predicting no change", "least_change_taken_as_resolved": "0.45 eV"}}}, "warnings": ["Nothing tests whether the two crystals would react, or whether this interface could be grown. Other faces, endings or oxygen contents can give very different values."], "caution": "Some of these results are doubtful; see the notes after them.", "substrate": {"formula": "PtSi", "space_group": "Pnma", "lattice_lengths_A": [5.611, 3.606, 5.932], "face": "(011)", "cells_in_the_ending": 1, "outer_planes_before_relaxing": "Si₂, Pt₂ at 0.9 Å, Pt₂ at 1.2 Å, Si₂ at 2.1 Å", "bare_work_function_eV": 5.01}, "film": {"formula": "TaO2", "space_group": "P4_2/mnm", "lattice_lengths_A": [4.948, 4.948, 2.853], "face": "(110)", "cells_in_the_ending": 1, "outer_planes_before_relaxing": "O, Ta₂O₂ at 1.5 Å", "bare_work_function_eV": 3.97}, "fit": "2 cells of TaO₂(110) on 1 of PtSi(011), with [001] along [100], in 38.9 Å² and 80 atoms; the film is strained by −0.8% and −1.7% in the plane and +0.8% along its normal", "values": {"work_of_separation_J_per_m2": 1.62, "shortest_distance_across_A": 1.66, "contact_potential_eV": -1.04}, "standard_errors": {}, "definitions": {"work_of_separation_J_per_m2": "The energy to part the interface into two relaxed slabs, with the film still strained.", "shortest_distance_across_A": "The shortest distance between an atom of the substrate and one of the film.", "contact_potential_eV": "The film's work function less the substrate's, on the bare faces that join."}, "search": ["the learned potential PET-MAD, with D3's dispersion, relaxed 32 placings, and has a work of separation of 1.68 J/m² for this one", "PtSi ends, before relaxing and in one cell of its face, in Si₂, Pt₂ at 0.9 Å, Pt₂ at 1.2 Å, Si₂ at 2.1 Å", "TaO₂ ends, before relaxing and in one cell of its face, in O, Ta₂O₂ at 1.5 Å"], "other_endings": [], "bonding": "shortest distance across 1.66 Å (O–Si, the film's atom first); contacts within 1.17 times their covalent radii and 0.7 Å of both atoms' shortest: O–Si 2.6 per nm² at 1.66 Å, O–Pt 2.6 per nm² at 2.35 Å, Ta–Si 5.1 per nm² at 2.82–2.96 Å", "structure": {"cell_A": [[5.611, 0.0, 0.0], [0.0, 6.942, 0.0], [0.0, 0.0, 40.32]], "symbols": "Si Si Pt Pt Pt Pt Si Si Si Si Pt Pt Pt Pt Si Si Si Si Pt Pt Pt Pt Si Si Si Si Pt Pt Pt Pt Si Si O Ta Ta O O O O Ta Ta O O O O Ta Ta O O O O Ta Ta O O O O Ta Ta O O O O Ta Ta O O O O Ta Ta O O O O Ta Ta O O O", "substrate_atoms": 32, "positions_from_the_learned_potential_A": [[4.64, 3.05, 7.31], [3.78, 6.52, 7.32], [2.8, 1.65, 8.13], [5.61, 5.12, 8.13], [2.85, 4.51, 8.36], [5.57, 1.03, 8.37], [1.01, 3.09, 9.09], [1.79, 6.56, 9.1], [4.58, 4.79, 10.25], [3.84, 1.32, 10.24], [2.81, 3.37, 11.11], [5.61, 6.84, 11.12], [2.78, 6.26, 11.38], [0.02, 2.78, 11.38], [0.99, 4.84, 12.25], [1.81, 1.37, 12.25], [4.59, 6.57, 13.31], [3.8, 3.11, 13.32], [2.82, 5.17, 14.22], [5.58, 1.69, 14.18], [2.79, 1.11, 14.43], [5.61, 4.58, 14.39], [1.0, 6.62, 15.29], [1.79, 3.17, 15.31], [4.54, 1.37, 16.42], [3.76, 4.86, 16.5], [2.7, 6.92, 17.18], [0.04, 3.46, 17.08], [2.79, 2.84, 17.44], [5.57, 6.25, 17.44], [0.9, 1.44, 18.06], [1.79, 4.95, 18.42], [3.34, 5.29, 33.01], [3.35, 1.8, 31.39], [4.74, 5.27, 31.73], [4.74, 3.2, 31.88], [4.74, 0.4, 31.85], [3.34, 5.27, 30.22], [3.34, 1.82, 29.55], [3.34, 5.28, 28.06], [4.74, 1.81, 27.98], [4.74, 6.78, 28.15], [4.74, 3.79, 28.14], [3.34, 1.81, 26.52], [3.34, 5.29, 26.04], [3.25, 1.82, 24.54], [4.69, 5.29, 24.48], [4.72, 3.29, 24.57], [4.71, 0.35, 24.59], [3.34, 5.28, 22.91], [3.47, 1.79, 22.61], [3.24, 5.24, 20.9], [4.69, 1.77, 21.01], [4.7, 6.69, 20.86], [4.75, 3.84, 20.89], [3.31, 2.01, 19.61], [0.54, 5.29, 33.01], [0.54, 1.8, 31.39], [1.94, 5.27, 31.73], [1.94, 3.2, 31.88], [1.94, 0.4, 31.85], [0.53, 5.27, 30.22], [0.53, 1.82, 29.55], [0.53, 5.28, 28.06], [1.93, 1.81, 27.98], [1.93, 6.78, 28.15], [1.93, 3.79, 28.14], [0.53, 1.81, 26.52], [0.53, 5.29, 26.04], [0.56, 1.81, 24.48], [2.02, 5.29, 24.47], [1.88, 3.34, 24.55], [1.9, 0.3, 24.56], [0.52, 5.32, 23.0], [0.47, 1.77, 22.52], [0.61, 5.26, 20.97], [2.08, 1.8, 21.12], [1.91, 6.8, 21.16], [1.87, 3.73, 21.34], [0.62, 1.7, 19.68]], "relaxed_positions_A": [[4.64, 3.05, 7.31], [3.78, 6.52, 7.32], [2.8, 1.65, 8.13], [5.61, 5.12, 8.13], [2.85, 4.51, 8.36], [5.57, 1.03, 8.37], [1.01, 3.09, 9.09], [1.79, 6.56, 9.1], [4.58, 4.79, 10.25], [3.84, 1.32, 10.24], [2.81, 3.37, 11.11], [5.61, 6.84, 11.12], [2.78, 6.26, 11.38], [0.02, 2.78, 11.38], [0.99, 4.84, 12.25], [1.81, 1.37, 12.25], [4.62, 6.61, 13.33], [3.82, 3.14, 13.32], [2.87, 5.19, 14.2], [5.59, 1.72, 14.2], [2.8, 1.14, 14.41], [5.66, 4.61, 14.41], [1.03, 6.64, 15.28], [1.81, 3.2, 15.34], [4.57, 1.41, 16.48], [3.78, 4.89, 16.53], [2.74, 6.95, 17.12], [0.03, 3.48, 17.09], [2.79, 2.87, 17.48], [5.63, 6.26, 17.41], [0.91, 1.44, 18.07], [1.85, 5.02, 18.47], [3.31, 5.3, 33.05], [3.31, 1.81, 31.44], [4.71, 5.28, 31.77], [4.71, 3.21, 31.92], [4.71, 0.41, 31.9], [3.31, 5.29, 30.27], [3.3, 1.83, 29.59], [3.3, 5.3, 28.11], [4.71, 1.83, 28.03], [4.7, 6.8, 28.2], [4.71, 3.8, 28.19], [3.3, 1.82, 26.57], [3.3, 5.3, 26.09], [3.18, 1.83, 24.56], [4.66, 5.3, 24.55], [4.68, 3.31, 24.6], [4.66, 0.35, 24.61], [3.28, 5.26, 22.95], [3.49, 1.86, 22.62], [3.18, 5.24, 20.95], [4.67, 1.77, 21.01], [4.65, 6.7, 20.84], [4.72, 3.85, 20.85], [3.27, 2.07, 19.64], [0.5, 5.3, 33.05], [0.51, 1.81, 31.44], [1.91, 5.28, 31.77], [1.91, 3.21, 31.92], [1.91, 0.41, 31.9], [0.5, 5.29, 30.27], [0.5, 1.83, 29.59], [0.5, 5.3, 28.11], [1.9, 1.83, 28.03], [1.9, 6.8, 28.2], [1.9, 3.8, 28.19], [0.5, 1.82, 26.57], [0.5, 5.3, 26.09], [0.53, 1.82, 24.49], [2.01, 5.3, 24.54], [1.81, 3.36, 24.64], [1.82, 0.29, 24.65], [0.51, 5.36, 23.05], [0.42, 1.76, 22.55], [0.55, 5.27, 21.12], [2.05, 1.81, 21.15], [1.87, 6.81, 21.16], [1.78, 3.71, 21.35], [0.61, 1.7, 19.68]], "largest_force_eV_per_A": 0.052}, "notes_on_the_results": {"known_limit": "A slab of a rutile whose metal atoms tend to pair can relax into the paired form, as MoO₂'s did throughout in one case, and the output doesn't test for that."}, "run_times": ["structure search with the learned potential PET-MAD and D3 (80 atoms): 154 s on 16 vCPUs (Intel Xeon).", "r²SCAN+rVV10 relaxation of a slab in our DFT code, 3 runs (32 to 80 atoms): 34 to 163 s each on 16 vCPUs (AMD EPYC).", "r²SCAN+rVV10 single point of a slab in our DFT code, 3 runs (32 to 80 atoms): 23 to 101 s each on 16 vCPUs (AMD EPYC)."]}